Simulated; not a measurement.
{"formula": "Mo0.476Nb1.524C", "space_group": "P-31m", "property": "random alloy", "of": {"alloy": "(Mo1-xNbx)2C", "x": 0.762}, "method": {"name": "r²SCAN on a special quasirandom cell of 63 atoms, at 0 K and without the entropy of mixing", "program": "The DFT code, and icet 4.0 for the arrangement", "known_error": "We have no test on such alloys, and in our tests on eight alloys of two metals, the mixing energy missed the measured or fitted one by 17 meV per atom on average, and by 48 in Cu–Au."}, "notes": ["Neither end member was found to have moments, and the cell was calculated without spin.", "The distances are means over each shared site's 3 nearest atoms.", "The formation energy is relative to bcc Mo, bcc Nb and graphite."], "structure": {"cell": {"a": 5.366, "c": 4.911}, "sites": [[{"Mo": 0.238, "Nb": 0.762}, "6k", 0.3377, 0, 0.2481], ["C", "1a", 0, 0, 0], ["C", "2d", "1/3", "2/3", 0.5]], "relaxed_in": "r²SCAN", "starting_structure": "one between the relaxed Mo2C and Nb2C, both begun in the structure of Mo2C, which is a calculated one from the Open Quantum Materials Database"}, "values": {"mixing_energy_meV_per_atom": -26.3, "interaction_parameter_eV_per_shared_site": -0.218, "formation_energy_eV_per_atom": -0.488, "density_g_per_cm3": 8.11, "volume_Å3_per_atom": 13.61, "volume_above_vegards_law_percent": -0.3, "mean_nearest_neighbour_distances_Å": {"Mo–C": 2.14, "Nb–C": 2.18}}, "ground_state": {"method": "r²SCAN", "program": "dft", "energy_above_hull_meV_per_atom": 62}, "notes_on_the_results": {"notes": ["Among measured and predicted phases the hull is of Nb6C5 (P3_112), NbMo2 (I4/mmm) and Nb2C (Pnma), and lies 88 meV per atom below the end members in this structure, from which the mixing energy is taken.", "The mixing energy takes the end members on the cell's own k-points, and would be −26.5 meV per atom with them on their usual meshes. In our tests on small cells of metals, the k-points left errors of up to 4 meV per atom in the mixing energy.", "The structure is the supercell's average, in Mo2C's symmetry, and the atoms lie up to 0.09 Å from its sites. A learned potential took the relaxation's first steps, and DFT finished it."]}, "run_times": {"this_property": ["r²SCAN single point, 12 runs: from 4 s (9 atoms, 324 k-points, light settings) to 28 s (9 atoms, 324 k-points, spin-polarised, light settings) on 4 vCPUs, summing to 2.8 min.", "r²SCAN relaxation, 2 runs (9 atoms): 16 s (392 k-points, 5 steps) and 16 s (1,100 k-points, 4 steps) on 4 vCPUs.", "r²SCAN single point with band energies (9 atoms, 8×8×8 k-mesh, bands at 266 k-points): 14 s on 4 vCPUs (Intel Xeon 6975P-C).", "The learned potential PET-MAD, first guess at the structure, which DFT may not use (9 atoms): 11 s on 4 vCPUs (AMD EPYC).", "r²SCAN single point, 7 runs (9 atoms): from 8 s (7×7×7 k-mesh, light settings) to 75 s (1,008 k-points) on 4 vCPUs (Intel Xeon), summing to 3.3 min.", "r²SCAN single point (63 atoms, 144 k-points): 4.8 min on 16 vCPUs (Intel Xeon).", "r²SCAN relaxation, 2 runs: 8 s (9 atoms, 392 k-points, 6 steps) and 4.2 min (63 atoms, 60 k-points, 5 steps) on 16 vCPUs (Intel Xeon).", "r²SCAN single point with band energies (9 atoms, 392 k-points, bands at 216 k-points): 9 s on 16 vCPUs (Intel Xeon).", "The learned potential PET-MAD, relaxations of the shaken end members, with the choice of their supercell (63 atoms): 40 s on 4 vCPUs (AMD EPYC).", "icet and the learned potential PET-MAD, search for a special quasirandom structure, and its relaxation to start DFT from (63 atoms): 30 s on 4 vCPUs (AMD EPYC).", "Together these used 3.0 vCPU-hours.", "Its runs, timed or not, include those on its pure end members."]}}